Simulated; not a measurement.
{"formula": "SrCa3Pt", "space_group": "Cmmm", "property": "relaxed structure and formation energy", "method": {"name": "r²SCAN", "program": "our DFT code", "known_error": "On alloys and other crystals with few anions or none in our tests, it missed measured formation enthalpies by 0.05 eV per atom and volumes by 1.5% on average. Its competing phases and elements may have used any of our builds. Put on one zero, their energies agreed within 0.13 meV per atom in nine of ten, but about one magnetic run in fifty ended in another state."}, "notes": ["A learned potential took the relaxation's first steps, and DFT finished it. No distortion of lower symmetry was looked for, except any that an order of spins or orbitals brings, so the crystal may be unstable against one.", "The values with spin–orbit coupling rest on a further run, with no atom moved. All the others leave it out. In our tests on six compounds, our DFT code and VASP differed by 0.01 eV per atom on average in the coupling's effect on the formation energy.", "The hull is built from a list of measured and predicted phases of these elements, in the same method. Most of those were relaxed by a learned potential and then loosely by DFT, which in a few left the potential's cell as it was.", "In our tests the cohesive energies of 22 transition metals missed by 0.4 eV per atom on average, and a compound carries its elements' errors in proportion.", "The states at the Fermi level are averaged over about 0.1 eV.", "A label such as Ca1 counts that element's sites, in the structure's order.", "The formation energy is relative to fcc Sr (ferromagnetic in r²SCAN, unlike the real metal; the moments lower that metal by about 8 meV per Sr atom), fcc Ca and fcc Pt.", "Our list of phases has no other structure of this formula, so none was compared."], "structure": {"cell": {"a": 10.744, "b": 15.601, "c": 4.216}, "sites": [["Sr", "4i", 0, 0.2954, 0], ["Ca", "2a", 0, 0, 0], ["Ca", "2c", 0.5, 0, 0.5], ["Ca", "8q", 0.2132, 0.1208, 0.5], ["Pt", "4g", 0.2891, 0, 0]], "relaxed_in": "r²SCAN", "before_relaxation": {"source": "a calculated one from the Open Quantum Materials Database", "space_group": "Cmmm", "cell": {"a": 10.71, "b": 15.496, "c": 4.204}, "sites": [["Sr", "4i", 0, 0.2961, 0], ["Ca", "2a", 0, 0, 0], ["Ca", "2c", 0.5, 0, 0.5], ["Ca", "8q", 0.2118, 0.1225, 0.5], ["Pt", "4g", 0.2891, 0, 0]]}}, "values": {"formation_energy_eV_per_atom": -0.487, "energy_above_hull_meV_per_atom": 33, "cohesive_energy_eV_per_atom": 3.23, "band_gap_eV": 0.0, "states_at_fermi_level_per_eV_per_atom": 0.68, "unenhanced_sommerfeld_coefficient_mJ_per_K2_per_mol_of_atoms": 1.61, "density_g_per_cm3": 3.79, "volume_Å3_per_atom": 35.33, "magnetic_order": "none", "formation_energy_with_spin_orbit_eV_per_atom": -0.465, "band_gap_with_spin_orbit_eV": 0.0, "states_at_fermi_level_with_spin_orbit_per_eV_per_atom": 0.69, "dimensions_of_bonding": 3, "is_polar": false, "nearest_neighbours_Å": {"Ca–Pt": 2.94, "Sr–Ca": 3.82}, "neighbours": {"Sr": "11 Ca at 3.82 to 4.61 Å, 2 Pt at 3.91 Å and 2 Sr at 4.22 Å", "Ca1": "2 Pt at 3.11 Å (180° apart), 8 Ca at 3.64 Å and 2 Sr at 4.61 Å [2 more Ca at 4.22 Å]", "Ca2": "4 Pt at 3.09 Å, 4 Ca at 3.61 Å and 4 Sr at 3.82 Å", "Ca3": "2 Pt at 2.94 Å (91° apart), 4 Ca (1 at 3.61, 2 at 3.64 and 1 at 3.77 Å) and 4 Sr (2 at 3.95 and 2 at 4.14 Å) [3 more Ca at 4.11 to 4.22 Å]", "Pt": "7 Ca (4 at 2.94, 2 at 3.09 and 1 at 3.11 Å) and 2 Sr at 3.91 Å"}, "lowest_mixture_of_other_formulas": [{"formula": "Ca5Pt2", "space_group": "C2/c", "share_of_atoms": 0.7, "formation_energy_eV_per_atom": -0.738, "structure_is_from": "the Materials Project"}, {"formula": "Sr2Ca", "space_group": "P-3m1", "share_of_atoms": 0.3, "formation_energy_eV_per_atom": -0.01, "structure_is_from": "our own calculations"}], "energy_above_that_mixture_meV_per_atom": 33}, "notes_on_the_results": {"notes": ["The relaxed crystal is itself among the listed phases, one from OQMD.", "No moments survive from a start with parallel spins. The first, coarse run had moments, which died in the relaxation."]}, "run_times": {"relaxation_and_ground_state": ["The learned potential PET-MAD, first guess at the structure, which DFT may not use (10 atoms): 19 s on 4 vCPUs (AMD EPYC).", "Our DFT code, r²SCAN single point, 3 runs (10 atoms): from 13 s (120 k-points, light settings) to 38 s (120 k-points, spin-polarised, light settings) on 4 vCPUs (AMD EPYC), summing to 82 s.", "Our DFT code, r²SCAN relaxation, 3 runs (10 atoms): from 11 s (288 k-points, 2 steps) to 28 s (120 k-points, spin-polarised, 6 steps) on 16 vCPUs (AMD EPYC), summing to 66 s.", "Our DFT code, r²SCAN single point with band energies (10 atoms, 144 k-points, bands at 113 k-points): 14 s on 16 vCPUs (AMD EPYC).", "Our DFT code, r²SCAN single point with density of states (10 atoms, 63 k-points, 504-point k-mesh for the density of states): 11 s on 16 vCPUs (AMD EPYC).", "Our DFT code, r²SCAN+SOC single point with density of states (10 atoms, 63 k-points, 504-point k-mesh for the density of states): 41 s on 16 vCPUs (AMD EPYC).", "Together these used 42 vCPU-minutes."]}}